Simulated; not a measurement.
{"formula": "CaMnTeO6", "space_group": "P312", "property": "effective masses", "method": {"name": "r²SCAN+U without spin–orbit coupling or phonons, as the bare bands' conductivity masses, averaged over each edge's carriers at 300 K", "program": "The DFT code and BoltzTraP2 26.3.1"}, "notes": ["A carrier's mass is the harmonic mean over directions.", "The distance to the next band is the least at one k-point, among the states within 0.1 eV of the edge.", "The masses are averaged over magnetic domains.", "The moments are held in their order, which a real crystal may have lost at 300 K. Another order, even of nearly the same energy, can halve or double a heavy mass.", "The magnetic cell is 4 times as large as the crystal's primitive cell. That folds the bands, so the next band can be the same one, brought from another wavevector.", "These masses can depend strongly on the U, and with the same U two codes differed by a quarter in one of our tests. Real carriers in such a crystal may hop as small polarons, which are left out.", "The remaining notes are on the crystal's structure and ground state.", "In our tests on oxides, the gap in r²SCAN with a U missed measured ones by 0.5 eV on average, and was about as often too wide as too narrow.", "r²SCAN+U can choose the wrong magnetic order, or give one to a crystal that really has none."], "caution": "Some of these results are doubtful; see the notes after them.", "values": {"electron_mass_mₑ": 6.9, "electron_masses_by_direction_mₑ": {"in the ab plane": 7.4, "along c": 6.2}, "electron_density_of_states_mass_mₑ": 6.0, "effective_density_of_conduction_states_at_300_K_per_cm3": 3.7e+20, "distance_to_the_next_conduction_band_of_its_spin_eV": 0.03, "hole_mass_mₑ": 12, "hole_masses_by_direction_mₑ": {"in the ab plane": 15, "along c": 8.7}, "hole_density_of_states_mass_mₑ": 13, "effective_density_of_valence_states_at_300_K_per_cm3": 1.2e+21, "distance_to_the_next_valence_band_of_its_spin_eV": 0.01}, "structure": {"cell": {"a": 5.051, "c": 5.057}, "sites": [["Ca", "1a", 0, 0, 0], ["Mn", "1d", "1/3", "2/3", 0.5], ["Te", "1f", "2/3", "1/3", 0.5], ["O", "6l", 0.0031, 0.3732, 0.7099]], "relaxed_in": "r²SCAN+U (U = 1.7 eV on Mn)", "starting_structure": "a calculated one, made by putting other elements into a structure from the Materials Project or the Crystallography Open Database and relaxing it with the learned potential PET-OMat"}, "ground_state": {"method": "r²SCAN+U", "program": "dft", "energy_above_hull_meV_per_atom": 0, "magnetic_order": "antiferromagnetic"}, "notes_on_the_results": {"on_the_method": {"known_error": "We have no test on magnets or on bands as narrow as its electrons' and holes', whose masses depend strongly on the functional and the U, and whose real carriers often hop as small polarons."}}, "run_times": {"this_property": ["r²SCAN+U single point with band energies, 8 runs (36 atoms, 128 k-points, spin-polarised): from 43 s (bands at 1 k-point) to 4.8 min (bands at 244 k-points) on 16 vCPUs (AMD EPYC), summing to 22 min.", "BoltzTraP2, band interpolation and Boltzmann transport (36 atoms, 30 bands, 266 irreducible k-points): 10 s on 4 vCPUs (Intel Xeon).", "Together these used 5.8 vCPU-hours."]}}